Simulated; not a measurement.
{"fragment": "SiH2CH3", "formula": "SiCH5", "face": "ScSi(010)", "about": "Part of a network of reactions for the thermal atomic layer deposition of ScSi on itself. The slab was cut from the crystal at rev-vdW-DF2's lattice (a = 3.975, b = 9.870, c = 3.658 Å), and is 7.6 Å thick, with its lowest 50% of atoms held and Sc and Si outermost. In rev-vdW-DF2 it had the lowest surface energy of 26 endings of 9 low-index faces that aren't polar, each in its smallest cell, at chemical potentials midway between those of the film's equilibria with its two neighbouring solids. In rev-vdW-DF2's tests of this slab with Cl, CO and an adatom, a finer k-mesh than the energies' moved an energy of adsorption by up to 0.01 eV (0.6%), a wider cell (where the site was the same) by 0.007 eV (0.3%), and more held layers by 0.02 eV (1.1%), where the percentages are of those energies' mean size. Its low work function can bring the program's warning of density in the vacuum, but 7.5 Å more vacuum moved the energies of HN(CH₃)₂, CH₃ and Br by at most 0.001 eV (0.1% of their binding).", "method": "Plane-wave PAW DFT. rev-vdW-DF2 made the structures and vibrations, from starts that learned potentials proposed, and r²SCAN+rVV10, optB88-vdW and RPBE are single points on those structures. optB88-vdW is close kin to rev-vdW-DF2, so their agreement shows little, and RPBE has no dispersion, so it binds large fragments too weakly. A star marks what is adsorbed. Each fragment is alone in its cell on a clean face, where a film that grows is crowded and rough. Energies are electronic, with no zero-point energy unless they say so. The slab is Sc32Si32, with its lowest 32 atoms held, in a cell of 1.16 nm² by 25 Å, with a dipole correction. Its k-mesh is 2×2 shifted for structures and 3×3 for energies, which are extrapolated from a Gaussian smearing of 0.2 eV. Each energy had a search for lower electronic states. rev-vdW-DF2's also tested for a magnet, and the other methods have spin only where it found one. Free molecules and solids were relaxed in rev-vdW-DF2 too, in cells and meshes of their own, and each method has one cutoff for them and the slab. Atoms count as bonded within 1.22 times the sum of their covalent radii plus 0.1 Å, and hollows of different stacking aren't told apart. Wavenumbers are with the slab held still, so by the reduced mass the stretch of a bond to one of its atoms is too low, by up to about half where that atom is much the lighter.", "search": "The learned potential PET-MAD relaxed 40 starts, which were made by docking it at random sites. It then tried 16 changes to the lowest. Another learned potential relaxed 96 more starts. DFT relaxed 6 of the proposed structures.", "known_errors": ["Against 9 binding energies of H, O and small molecules on Ru, Rh and Ir, derived from measurements, the mean absolute error was 0.33 eV (29% of the mean size) in rev-vdW-DF2, 0.49 (43%) in r²SCAN+rVV10, 0.33 (29%) in optB88-vdW and 0.29 (25%) in RPBE. In rev-vdW-DF2, all of them were too strong. RPBE's error is mostly that of NH₃ and two alkanes, which it binds too weakly or not at all. In rev-vdW-DF2, 7 differences between them of over 0.2 eV (0.61 on average) were 25% off, and 100% had the right sign. So rev-vdW-DF2 missed our pass mark (0.2 eV and 25%, with differences under 50% off and 85% right in sign). Trends between faces are barely tested. No measured case had a halogen, a precursor or a large ligand, or was on Mo or a compound.", "A random 75 early fragments were searched again, about three times as hard and from another seed. In rev-vdW-DF2 that found a state over 0.1 eV lower (3% of a mean formation energy) in 6 of them, by at most 0.8 eV. The larger ones among them had had about 50 to 65 starts on PET-MAD, where later ones have 112."], "first_starts_that_became_something_else_on_PET-MAD": {"SiHCH3* + H*": 1}, "formation_energy_eV": {"reaction": "CH4(g) + SiH4(g) → SiH2CH3* + 1.5 H2(g)", "rev-vdW-DF2": -0.66, "r²SCAN+rVV10": -0.66, "optB88-vdW": -0.71, "RPBE": -0.15, "range": "0.56 eV, 103% of their mean size (0.05 eV without RPBE)", "signs": "agree"}, "in_rev-vdW-DF2": {"bonded": "Si to 2 Sc; H to 1 Sc", "bonds_to_the_slab_Å": {"Si5–Sc(s)": [2.83, 3.0], "H6–Sc(s)": [2.08]}, "own_bonds_Å": {"C1–H2": 1.1, "C1–H3": 1.1, "C1–H4": 1.1, "C1–Si5": 1.91, "Si5–H6": 1.58, "Si5–H7": 1.52}, "bader_charge_e": -0.67, "bader_charges_e": {"C1": -0.66, "H2": -0.03, "H3": -0.01, "H4": 0.0, "Si5": 1.41, "H6": -0.71, "H7": -0.67}, "work_function_eV": {"clean": 2.93, "with_it": 3.46}, "d_band_centre_of_the_bonded_atoms_when_clean_eV": 1.38, "largest_move_of_a_slab_atom_Å": 0.12, "wavenumbers_cm-1": "35 79 118 137 151 202 392 598 637 693 820 852 1079 1212 1406 1409 1737 2006 2922 2991 3010", "poses_and_their_eV_above_it_on_the_structures_mesh": [["Si to 2 Sc; H to 1 Sc", 0.0], ["Si to 3 Sc and 1 Si; H to 1 Sc (×2)", 0.09], ["Si to 2 Sc; H to 1 Sc", 0.1], ["Si to 4 Sc and 1 Si; H to 2 Sc (×2)", 0.12], ["Si to 2 Sc and 1 Si; H to 1 Sc (×2)", 0.27]], "structure_Å": "C1 0.00 0.00 3.61; H2 0.58 -0.75 3.06; H3 0.71 0.69 4.09; H4 -0.56 -0.51 4.41; Si5 -1.13 0.97 2.41; H6 -2.22 -0.13 2.14; H7 -2.01 1.83 3.31; Sc(s) -2.43 -0.42 0.10; Sc(s) -0.05 2.17 0.09"}, "run_times": ["a search for a fragment's poses with the learned potential PET-MAD (71 atoms): 213 s on 16 vCPUs (Intel Xeon).", "relaxations with a learned potential, and not DFT (71 atoms): 17 s on one shared H100.", "rev-vdW-DF2 relaxation of a slab, 7 runs (64 to 71 atoms): 55 to 162 s each on 16 vCPUs (AMD EPYC, Intel Xeon).", "rev-vdW-DF2 single point on a slab, with a search for lower electronic states, 4 runs (64 to 71 atoms): 26 to 242 s each on 16 vCPUs (AMD EPYC, Intel Xeon).", "r²SCAN+rVV10 single point on a slab, with a search for lower electronic states, 2 runs (64 to 71 atoms): 99 to 106 s each on 16 vCPUs (AMD EPYC).", "optB88-vdW single point on a slab, with a search for lower electronic states, 2 runs (64 to 71 atoms): 34 to 43 s each on 16 vCPUs (AMD EPYC).", "RPBE single point on a slab, with a search for lower electronic states, 2 runs (64 to 71 atoms): 28 to 48 s each on 16 vCPUs (AMD EPYC, Intel Xeon).", "rev-vdW-DF2 force constants of an adsorbate by finite differences in the DFT code, 2 runs (71 atoms): 200 to 339 s each on 16 vCPUs (AMD EPYC, Intel Xeon)."]}